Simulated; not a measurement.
{"formula": "Pd7Se2", "space_group": "P2_1/c", "property": "lattice thermal conductivity", "of": {"temperature_K": 300}, "method": {"name": "the phonons' Boltzmann equation with three-phonon, four-phonon and isotope scattering but none by electrons, and wave-like tunnelling between branches, on forces from r²SCAN", "program": "The DFT code, phono3py 4.13 and FourPhonon 1.3, with our own scripts for the force constants", "known_error": "In our test on six metals, against the lattice's part in published calculations that have the electrons' scattering, three came within 15% and three were about 2 to 4 times too high, and four carbides and nitrides that we checked for their high values were 4 to 9 times too high."}, "notes": ["The conductivity is a mean over directions, for the perfect lattice as it is at 0 K, whether or not that survives to this temperature.", "The force constants were fitted to the forces in 78 randomly displaced supercells, without the long-range forces of Born charges, which need a gap.", "In r²SCAN the crystal has no gap, or one of under 0.1 eV. Heat that electrons carry, which is most of a good metal's, is left out, and so is their scattering of phonons. In our test, InAs, InSb and black phosphorus, whose calculated gaps are under 0.1 eV, came within 13% of their measured conductivities. Cu, TiC and θ-TaN came within 15% of the lattice's part in published calculations that have that scattering, but W was 4 times as high. Al was about 2 to 3.5 times as high as published even without it. TiN, HfN, TaC and NbC, which were checked for their high values, were 4 to 9 times as high as published lattice parts.", "The strongest bonds set the cubic forces' share, which says little of a loosely held atom.", "The carriers' medians are weighted by the heat that each mode carries, and that of the free path needn't be the product of the other two. These medians follow whichever modes still carry the heat, so more scattering can raise them.", "Branches are counted from the lowest at each wavevector.", "The phonons' mesh has 405 wavevectors, and a listed mode's share of the heat is that of all its equivalent wavevectors together. The modes nearest Γ also stand for the longer waves that the mesh misses, so their shares, and those of the lowest frequencies, depend on the mesh. The four-phonon rates are sampled at random, so the lifetime and share of a mode that is scattered mostly that way can be far off.", "Tunnelling between branches is in the conductivity, and is left out of the shares of the heat and of the medians.", "The grains' walls are taken to scatter every phonon. The values by axis within one grain have the bulk crystal's tunnelling.", "An element's sites are numbered in the order in which the structure lists them.", "The heat capacity and the diffusivity too are the vibrations' alone.", "The supercells' electrons are smeared by 0.2 eV, which weakens any anomaly that comes from the Fermi surface.", "Wavevectors q are in the reciprocal axes of the conventional cell."], "caution": "Some of these results are doubtful; see the notes after them.", "values": {"conductivity_W_per_m_K": 0.8, "conductivity_by_axis_W_per_m_K": {"a": 0.79, "b": 0.92, "c": 0.7}, "isotopically_pure_conductivity_W_per_m_K": 0.8, "conductivity_in_100_nm_grains_W_per_m_K": 0.76, "conductivity_by_axis_within_one_100_nm_grain_W_per_m_K": {"a": 0.75, "b": 0.88, "c": 0.65}, "frequency_below_which_heat_is_carried_in_100_nm_grains_cm-1": {"50%": 42, "90%": 113}, "percent_of_heat_by_the_lowest_three_branches_in_100_nm_grains": 51, "lattice_thermal_diffusivity_mm2_per_s": 0.32, "isochoric_heat_capacity_MJ_per_m3_K": 2.53, "heat_carriers": {"median_free_path_nm": 3.9, "median_speed_km_per_s": 1.5, "median_lifetime_ps": 2.0, "percent_of_heat_capacity_that_carries_half_the_heat": 0.85}, "frequency_below_which_heat_is_carried_cm-1": {"50%": 38, "90%": 110}, "percent_of_heat_by_frequency_cm-1": {"0 to 20": 22, "20 to 40": 30, "40 to 60": 17, "60 to 80": 11, "80 to 100": 7, "100 to 120": 5, "120 to 140": 3, "over 140": 4}, "percent_of_heat_by_branch": {"1": 18, "2": 21, "3": 16, "4": 4, "5": 4, "6": 4, "7 to 54": 33}, "modes_that_carry_the_most_heat": [{"branch": 3, "at": "q = (0, 0, 1/5)", "equivalent_wavevectors": 2, "frequency_cm-1": 28, "speed_km_per_s": 3.8, "lifetime_ps": 10, "percent_of_heat": 5.0}, {"branch": 3, "at": "q = (0, 1/9, 0)", "equivalent_wavevectors": 2, "frequency_cm-1": 29, "speed_km_per_s": 4.1, "lifetime_ps": 6.1, "percent_of_heat": 3.4}, {"branch": 3, "at": "q = (1/9, 0, 0)", "equivalent_wavevectors": 2, "frequency_cm-1": 26, "speed_km_per_s": 3.8, "lifetime_ps": 5.3, "percent_of_heat": 2.4}, {"branch": 2, "at": "q = (0, 0, 1/5)", "equivalent_wavevectors": 2, "frequency_cm-1": 13, "speed_km_per_s": 1.8, "lifetime_ps": 21, "percent_of_heat": 2.1}, {"branch": 1, "at": "q = (0, 1/9, 0)", "equivalent_wavevectors": 2, "frequency_cm-1": 13, "speed_km_per_s": 1.7, "lifetime_ps": 21, "percent_of_heat": 2.0}, {"branch": 2, "at": "q = (1/9, 0, 0)", "equivalent_wavevectors": 2, "frequency_cm-1": 15, "speed_km_per_s": 2.2, "lifetime_ps": 13, "percent_of_heat": 2.0}, {"branch": 2, "at": "q = (0, 1/9, 0)", "equivalent_wavevectors": 2, "frequency_cm-1": 16, "speed_km_per_s": 2.2, "lifetime_ps": 12, "percent_of_heat": 1.9}, {"branch": 2, "at": "q = (1/9, 1/9, 0)", "equivalent_wavevectors": 4, "frequency_cm-1": 17, "speed_km_per_s": 1.7, "lifetime_ps": 11, "percent_of_heat": 1.8}], "heat_capacity_weighted_anharmonic_linewidth_percent_of_frequency": 7.8, "cubic_forces_at_classical_thermal_displacements_percent_of_harmonic": 27, "four_phonon_percent_of_heat_carrying_phonons_scattering": 16, "tunnelling_percent_of_conductivity": 50}, "structure": {"cell": {"a": 5.596, "b": 5.372, "c": 9.485, "beta": 93.62}, "sites": [["Pd", "2a", 0, 0, 0], ["Pd", "4e", 0.0708, 0.1547, 0.2926], ["Pd", "4e", 0.2955, 0.0816, 0.5738], ["Pd", "4e", 0.4696, 0.5985, 0.6498], ["Se", "4e", 0.2733, 0.7281, 0.8787]], "relaxed_in": "r²SCAN", "starting_structure": "a measured one from the Crystallography Open Database"}, "ground_state": {"method": "r²SCAN", "program": "dft", "energy_above_hull_meV_per_atom": 17, "magnetic_order": "none"}, "notes_on_the_results": {"notes": ["The conductivity would be 12% higher without four-phonon scattering, and unchanged in the relaxation-time approximation.", "Our own correction for the longest sound waves, which phono3py's mesh samples poorly, gives 7% of the conductivity.", "Tunnelling isn't calculated again for the mean values without four-phonon scattering, with one isotope of each element and in grains, but is held at 0.40 W/(m K).", "By the fitted force constants, the lowest optical mode at Γ is 41 cm⁻¹, with 79% of its kinetic energy on Pd (36% on Pd4 and 30% on Pd1) and 21% on Se; and the lowest mode of the waves that double the cell, at q = (0, 0, 1/2), is 28 cm⁻¹, with 87% of its kinetic energy on Pd (31% on Pd3 and 29% on Pd4) and 13% on Se. Under 40 cm⁻¹ the fit can be off by tens of cm⁻¹, and can hide a weak instability.", "At 300 K its phonons are strongly damped. Heat then also shifts their frequencies, which is left out, and can change the value by a third or more.", "A separate calculation of its harmonic spectrum, by frozen waves, found no imaginary mode at its own wavevectors."]}, "run_times": {"this_property": ["Drawing of randomly displaced supercells: 2 s on 4 vCPUs (AMD EPYC).", "r²SCAN single point, 82 runs: from 48 s (54 atoms, 24 k-points) to 4.2 min (90 atoms, 24 k-points) on 16 vCPUs (AMD EPYC), summing to 2.3 h.", "phono3py and FourPhonon, phonon Boltzmann transport with three-phonon scattering and randomly sampled four-phonon processes, after a fit of force constants to given forces (18 atoms, 405 three-phonon q-points): 4.5 min on 16 vCPUs (AMD EPYC).", "Together these used 39 vCPU-hours."]}}